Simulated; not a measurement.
{"formula": "C8H5N4NaO4", "space_group": "P-1", "property": "orbital make-up of the electronic states", "method": {"name": "r²SCAN+rVV10, with Löwdin's projections of the states", "program": "our DFT code", "known_error": "In our tests on 61 crystals, our DFT code and VASP agreed within 0.05 eV on a centre and 1 point on a share nine times in ten, but another choice of orbitals often changes a share by 10 to 60% of itself, and typically moves a centre by 0.1 eV, or by 0.3 for an early metal's d and 0.7 for a metal's p."}, "notes": ["Our DFT code projects the states on free atoms' orbitals, made orthogonal by Löwdin's method, and our own script averages over energy, so counts and shares are approximate.", "A shell's centre is the mean energy of the middle 80% of its filled states, over all its element's atoms, and its marks are the means around their 10% and 90% points. Its count includes its share of the bonds, so a formally empty shell has one too.", "Energies are from the valence-band top, and states are counted down to −12 eV. A shell may have gaps between its marks, so its centre is a mean and needn't be a level. Weight in a distant band can pull a mark far out, and the centre too.", "The shares of the highest filled and the lowest empty state are means over any states that are degenerate with them. Those within 0.3 eV can differ, since a flatter band nearby can outweigh that state.", "The rest of the states lies in shells that aren't named, such as most elements' outer s, or in no orbital, as between the atoms. Most metals' empty p shells aren't projected on, so their neighbours' counts and shares take in part of that weight.", "The remaining notes are on the crystal's structure and ground state.", "The gap in r²SCAN+rVV10 is typically 20 to 30% too narrow, by our tests."], "caution": "Some of these results are doubtful; see the notes after them.", "values": {"filled_shells": {"C 2p": {"electrons_per_atom": 2.3, "centre_eV": -5.64, "lower_mark_eV": -10.4, "upper_mark_eV": -1.8}, "O 2p": {"electrons_per_atom": 4.8, "centre_eV": -4.01, "lower_mark_eV": -7.6, "upper_mark_eV": -1.5}, "N 2p": {"electrons_per_atom": 3.6, "centre_eV": -3.83, "lower_mark_eV": -8.5, "upper_mark_eV": -1.6}, "H 1s": {"electrons_per_atom": 0.4, "centre_eV": -7.34, "lower_mark_eV": -9.7, "upper_mark_eV": -4.8}}, "shares_within_0.3_eV_of_the_valence_band_top_percent": {"C 2p": 53, "N 2p": 39, "O 2p": 7, "the rest": 1}, "shares_within_0.3_eV_of_the_conduction_band_bottom_percent": {"C 2p": 60, "O 2p": 22, "N 2p": 15, "the rest": 2}, "shares_of_the_highest_filled_state_percent": {"C 2p": 56, "N 2p": 40, "O 2p": 3, "the rest": 1}, "shares_of_the_lowest_empty_state_percent": {"C 2p": 61, "O 2p": 23, "N 2p": 14, "the rest": 2}}, "structure": {"cell": {"a": 3.554, "b": 10.099, "c": 14.516, "alpha": 108.26, "beta": 96.14, "gamma": 91.29}, "sites": [["Na", "1a", 0, 0, 0], ["Na", "1b", 0, 0, 0.5], ["C", "2i", 0.0439, 0.4638, 0.2263], ["C", "2i", 0.0668, 0.727, 0.2834], ["C", "2i", 0.1079, 0.5776, 0.7021], ["C", "2i", 0.1357, 0.3588, 0.1329], ["C", "2i", 0.1321, 0.5958, 0.2196], ["C", "2i", 0.1934, 0.7192, 0.713], ["C", "2i", 0.2023, 0.4787, 0.6161], ["C", "2i", 0.2844, 0.5776, 0.1283], ["O", "2i", 0.0823, 0.2328, 0.1076], ["O", "2i", 0.394, 0.6663, 0.0935], ["O", "2i", 0.4705, 0.0512, 0.9034], ["O", "2i", 0.4877, 0.1198, 0.4544], ["N", "2i", 0.0025, 0.8354, 0.3346], ["N", "2i", 0.2862, 0.4345, 0.0806], ["N", "2i", 0.2801, 0.8332, 0.7192], ["N", "2i", 0.2882, 0.3974, 0.5468], ["H", "2i", 0.385, 0.3914, 0.014], ["H", "2i", 0.4207, -0.0166, 0.8382], ["H", "2i", 0.487, 0.8602, 0.1078], ["H", "2i", 0.4997, 0.1049, 0.3856], ["H", "2i", 0.5463, 0.7808, 0.5182]], "relaxed_in": "r²SCAN+rVV10", "starting_structure": "a measured one from the Crystallography Open Database"}, "ground_state": {"method": "r²SCAN+rVV10", "program": "our DFT code", "energy_above_hull_meV_per_atom": 246, "magnetic_order": "none"}, "notes_on_the_results": {"notes": ["What a shell has below the lowest energy that is counted, as in the 2s bands of N, O and F, is left out, so its count can be short. That limit may run through a band here, so the marks and centres of C 2p may depend on it.", "The remaining notes are on the crystal's structure and ground state.", "Its volume ends 6% smaller than in the measured structure from which it began. The calculation leaves out thermal and zero-point expansion."]}, "run_times": {"this_property": ["Our DFT code, r²SCAN+rVV10 single point with density of states (44 atoms, 63 k-points, 384-point k-mesh for the density of states): 3.6 min on 16 vCPUs (AMD EPYC)."]}}